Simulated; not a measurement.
{"material": "amorphous Ta₉₅Zr₅ oxide", "family": "amorphous high-κ oxides", "design": {"base": "Ta", "second": "Zr", "second_percent": 5, "third": null, "third_percent": 0, "fourth": null, "fourth_percent": 0, "nitrogen": 0}, "nominal_atomic_percent": {"O": 71.22, "Ta": 27.34, "Zr": 1.44}, "method": "One cell of this glass, which learned potentials quenched from the melt and DFT then relaxed. One cell's values scatter about the glass's. Springs kept the hot anions from pairing. So fast a quench leaves more disorder than a real glass has, and the composition may really crystallise or unmix. VASP then calculated the cells in r²SCAN+rVV10 at one k-point, without spin. A cell counts as relaxed if no force is over 0.15 eV/Å. A learned potential proposes how the ions follow a strain or a field, and directions in which it slides are pinned. That can leave one cell's modulus a fifth too high. The moduli are Voigt's averages, an upper bound. Neighbours are counted within 1.32 times the cation's usual distance to its three nearest anions, and their means are over the cations. The mean bond length averages each kind of bond's median. The formation energy is from the elements' crystals and molecules, whose runs had their own cutoff and k-meshes, with no correction. The electrons' responses are plain r²SCAN's. The spectrum is of independent electrons on a finer mesh, with the empty bands raised by HSE06's shift. Tauc's line is fitted where α is 30,000 to 200,000 per cm, and no gap is given where it ends well below the cells' lowest transitions. The index is at 633 nm, from ε∞ in a finite field, with that spectrum's dispersion.", "check_against_measurements": {"summary": "Against measurements on dense films and bulk glasses of oxides and oxynitrides, this method's mean error, and its root-mean-square error in a change, were: density 1% low and 5% (45 cases); Young's modulus 18% low and 21% (29 cases); index 1% high and 3% (34 cases); dielectric constant κ 3% low and 37% (76 cases); Tauc gap 13% low and 23% (31 cases, and 1 with no value). Over amorphous materials of all sorts, they were 1% high and 2% for 50 bond lengths, and 1% high and 13% for 53 coordination numbers. No formation energy or thermal conductivity was compared.", "properties": {"density": {"bar": "met", "least_change_taken_as_resolved": "12%"}, "Young's modulus": {"bar": "missed, with an error in a change of 21% (23% among films), against a bar of 11% and 64% for predicting no change", "least_change_taken_as_resolved": "26%"}, "refractive index": {"bar": "missed, with an error in a change of 4.1% among films, against a bar of 3.5% and 19% for predicting no change", "least_change_taken_as_resolved": "7%"}, "dielectric constant κ": {"bar": "missed, with an error in a change of 37% (45% among films), against a bar of 15% and 90% for predicting no change", "least_change_taken_as_resolved": "57%"}, "Tauc gap": {"bar": "missed, with an error in a change of 23%, against a bar of 9% and 39% for predicting no change", "least_change_taken_as_resolved": "26%"}, "mean bond length": {"bar": "missed, with an error in a change of 2.7% among films, against a bar of 2% and 22% for predicting no change", "least_change_taken_as_resolved": "4%"}, "mean coordination number": {"bar": "missed, with an error in a change of 13% (15% among films), against a bar of 10% and 69% for predicting no change", "least_change_taken_as_resolved": "17%"}}}, "atoms_in_the_cell": {"O": 72, "Ta": 28, "Zr": 1}, "density_g_per_cm3": 7.657, "youngs_modulus_gpa": 106.656, "mean_coordination": 5.655, "mean_bond_length_angstrom": 1.971, "formation_energy_ev_per_atom": -3.053, "static_dielectric_constant": 21.803, "refractive_index": 2.145, "tauc_gap_ev": 4.67, "bulk_modulus_gpa": 74.016, "shear_modulus_gpa": 42.329, "electronic_dielectric_constant": 4.406, "hse06_gap_between_levels_at_gamma_ev": 4.774, "failures": [], "structure_from_the_learned_potential": {"cubic_cell_side_angstrom": 11.166, "positions_angstrom": {"O": [[5.579, 10.786, 2.533], [4.518, 3.828, 9.808], [2.879, 10.042, 2.661], [5.506, 10.652, 4.929], [0.459, 10.578, 10.825], [0.577, 5.558, 0.192], [10.564, 7.543, 9.227], [3.464, 7.16, 7.626], [6.024, 9.881, 10.017], [5.4, 1.263, 10.28], [6.437, 10.764, 7.45], [4.267, 1.477, 6.585], [0.828, 4.95, 3.605], [4.819, 2.792, 1.17], [9.569, 1.044, 0.906], [5.15, 4.246, 6.139], [9.661, 1.971, 3.738], [9.312, 3.688, 0.186], [7.656, 6.945, 2.801], [2.798, 0.784, 0.564], [5.022, 7.966, 2.982], [2.994, 1.658, 9.029], [3.56, 9.121, 5.345], [2.235, 3.361, 11.073], [0.808, 1.315, 4.03], [6.588, 2.266, 7.813], [9.441, 8.027, 0.183], [5.424, 2.335, 4.046], [7.936, 3.853, 5.395], [9.589, 6.324, 4.638], [1.733, 7.536, 9.839], [9.963, 9.01, 3.335], [8.486, 1.69, 9.632], [6.756, 6.296, 5.332], [8.909, 4.36, 2.813], [1.278, 8.834, 7.096], [8.501, 10.461, 10.032], [1.134, 8.436, 1.051], [1.005, 5.964, 6.61], [3.652, 6.393, 5.262], [10.495, 6.835, 1.955], [2.863, 3.192, 3.02], [0.359, 10.815, 2.187], [10.557, 11.053, 8.454], [10.996, 2.152, 10.071], [9.931, 0.608, 5.975], [4.195, 5.463, 2.137], [1.484, 0.473, 6.889], [7.42, 1.978, 2.278], [0.1, 3.056, 1.773], [10.863, 3.543, 5.53], [7.753, 7.77, 9.125], [2.354, 3.032, 5.58], [6.293, 5.254, 0.505], [10.649, 4.548, 9.249], [9.493, 3.072, 7.499], [3.853, 9.657, 8.218], [1.304, 3.387, 7.821], [1.31, 7.65, 4.409], [4.515, 6.818, 10.138], [7.918, 9.597, 1.35], [6.298, 4.849, 3.175], [3.199, 9.397, 10.959], [6.369, 7.727, 0.596], [5.775, 8.17, 6.651], [9.481, 5.816, 7.279], [5.835, 5.861, 8.095], [8.411, 10.963, 3.617], [9.666, 8.927, 6.881], [7.484, 4.508, 9.431], [0.288, 10.117, 4.964], [7.394, 1.466, 5.373]], "Ta": [[0.175, 7.349, 11.081], [3.414, 8.202, 9.501], [10.509, 11.072, 3.688], [2.253, 7.429, 6.138], [6.794, 0.68, 3.548], [3.784, 2.076, 10.724], [9.229, 2.288, 5.663], [8.981, 3.487, 9.419], [1.901, 10.291, 0.976], [5.813, 2.505, 6.17], [0.008, 10.24, 6.855], [1.296, 3.068, 4.078], [10.15, 0.406, 10.281], [4.411, 9.6, 3.583], [5.648, 5.223, 9.877], [8.912, 8.221, 2.077], [4.659, 3.639, 2.739], [5.013, 9.806, 6.723], [11.085, 4.527, 7.272], [0.002, 6.563, 3.678], [5.208, 6.236, 6.383], [9.242, 7.505, 8.012], [9.185, 2.665, 1.881], [5.833, 6.437, 1.951], [7.398, 8.919, 10.691], [0.455, 3.651, 0.01], [2.476, 1.933, 7.242], [7.973, 5.289, 4.2]], "Zr": [[6.823, 0.514, 9.165]]}}, "structure_relaxed_by_dft": {"cubic_cell_side_angstrom": 11.102, "positions_angstrom": {"O": [[5.53, 10.715, 2.469], [4.499, 3.802, 9.771], [2.826, 10.029, 2.675], [5.503, 10.581, 4.861], [0.424, 10.427, 10.746], [0.631, 5.546, 0.164], [10.506, 7.449, 9.117], [3.501, 7.122, 7.585], [5.944, 9.758, 9.917], [5.37, 1.209, 10.255], [6.441, 10.73, 7.378], [4.283, 1.459, 6.507], [0.796, 5.013, 3.573], [4.779, 2.737, 1.175], [9.536, 1.032, 0.923], [5.086, 4.247, 6.119], [9.582, 1.965, 3.721], [9.286, 3.692, 0.2], [7.593, 6.873, 2.877], [2.717, 0.784, 0.536], [4.966, 7.912, 2.913], [3.002, 1.655, 8.932], [3.547, 9.089, 5.324], [2.242, 3.356, 11.036], [0.764, 1.298, 3.981], [6.58, 2.274, 7.784], [9.403, 8.052, 0.119], [5.403, 2.287, 4.03], [7.796, 3.791, 5.428], [9.577, 6.279, 4.644], [1.746, 7.561, 9.762], [9.934, 8.806, 3.284], [8.433, 1.699, 9.631], [6.761, 6.301, 5.41], [8.792, 4.322, 2.85], [1.289, 8.797, 7.09], [8.436, 10.405, 9.927], [1.148, 8.341, 1.097], [1.002, 5.974, 6.589], [3.636, 6.356, 5.217], [10.328, 6.714, 1.846], [2.801, 3.146, 2.951], [0.321, 10.708, 2.16], [10.482, 11.02, 8.398], [10.96, 2.134, 10.026], [9.879, 0.584, 5.927], [4.143, 5.401, 2.106], [1.476, 0.473, 6.802], [7.356, 1.946, 2.231], [0.099, 3.07, 1.819], [10.766, 3.548, 5.473], [7.701, 7.694, 9.046], [2.298, 3.022, 5.47], [6.289, 5.139, 0.573], [10.626, 4.52, 9.204], [9.464, 3.014, 7.465], [3.809, 9.665, 8.166], [1.356, 3.4, 7.762], [1.338, 7.656, 4.373], [4.527, 6.814, 10.161], [7.896, 9.608, 1.318], [6.21, 4.838, 3.26], [3.22, 9.343, 10.957], [6.55, 7.599, 0.648], [5.755, 8.164, 6.656], [9.395, 5.699, 7.23], [5.807, 5.81, 8.091], [8.383, 10.85, 3.594], [9.607, 8.869, 6.818], [7.46, 4.524, 9.417], [0.27, 10.004, 4.921], [7.363, 1.407, 5.337]], "Ta": [[0.181, 7.326, 10.987], [3.444, 8.211, 9.469], [10.432, 11.004, 3.675], [2.245, 7.416, 6.087], [6.746, 0.646, 3.513], [3.751, 2.063, 10.64], [9.155, 2.266, 5.646], [8.944, 3.488, 9.358], [1.863, 10.226, 0.985], [5.829, 2.54, 6.116], [0.004, 10.181, 6.818], [1.203, 3.085, 3.966], [10.088, 0.41, 10.237], [4.372, 9.548, 3.54], [5.625, 5.205, 9.884], [8.796, 8.143, 2.006], [4.599, 3.6, 2.735], [4.982, 9.804, 6.679], [11.05, 4.505, 7.21], [11.075, 6.65, 3.587], [5.149, 6.247, 6.411], [9.169, 7.422, 7.914], [9.107, 2.673, 1.882], [5.8, 6.359, 1.986], [7.376, 8.868, 10.589], [0.461, 3.652, 0.02], [2.485, 1.935, 7.129], [7.925, 5.297, 4.265]], "Zr": [[6.784, 0.527, 9.107]]}}, "run_times": ["melt and quench on the learned potential PET-MAD-S 1.6 (with VASP's single points, to correct its pressure), 6 runs (97 to 101 atoms): 3,800 to 7,905 s each on 4 vCPUs (AMD EPYC, Intel Xeon).", "r²SCAN+rVV10 relaxation in VASP, 6 runs (97 to 101 atoms): 589 to 2,850 s each on 16 vCPUs (AMD EPYC).", "r²SCAN response to a field in VASP, 4 runs (97 to 101 atoms): 1,577 to 2,350 s each on 16 vCPUs (AMD EPYC, Intel Xeon).", "r²SCAN+rVV10 force constants in VASP, 4 runs (97 to 101 atoms): 547 to 622 s each on 16 vCPUs (AMD EPYC, Intel Xeon).", "r²SCAN+rVV10 elastic constants in VASP, 6 runs (97 to 101 atoms): 832 to 1,619 s each on 16 vCPUs (AMD EPYC, Intel Xeon).", "HSE06 levels in VASP, 4 runs (97 to 101 atoms): 221 to 352 s each on 16 vCPUs (AMD EPYC, Intel Xeon).", "r²SCAN optical spectrum in VASP, 4 runs (97 to 101 atoms): 411 to 1,029 s each on 16 vCPUs (AMD EPYC, Intel Xeon).", "r²SCAN response to a field in VASP (again, by damped steps, as the Born charges had missed their sum rule) (97 atoms): 4,244 s on 16 vCPUs (AMD EPYC)."]}